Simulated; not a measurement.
{"step": "MoH2(Cp)* → MoH(Cp)* + H*", "abbreviations": {"Cp": "cyclopentadienyl, C5H5"}, "face": "Mo₅Si₃(110)", "about": "Part of a network of reactions for the thermal atomic layer deposition of Mo5Si3 on itself. The slab was cut from the crystal at rev-vdW-DF2's lattice (a = 9.661, c = 4.905 Å), and is 6.8 Å thick, with its lowest 39% of atoms held and Si outermost. In rev-vdW-DF2 it had the lowest surface energy of 18 endings of 3 low-index faces that aren't polar, each in its smallest cell, at chemical potentials midway between those of the film's equilibria with its two neighbouring solids. In rev-vdW-DF2's tests of this slab with Cl, CO and an adatom, a finer k-mesh than the energies' moved an energy of adsorption by up to 0.01 eV (0.7%), a wider cell (where the site was the same) by 0.010 eV (0.5%), and more held layers by 0.11 eV (5.8%), where the percentages are of those energies' mean size.", "method": "Plane-wave PAW DFT in our DFT code. rev-vdW-DF2 made the structures and vibrations, from starts that learned potentials proposed, and r²SCAN+rVV10, optB88-vdW and RPBE are single points on those structures. optB88-vdW is close kin to rev-vdW-DF2, so their agreement shows little, and RPBE has no dispersion, so it binds large fragments too weakly. A star marks what is adsorbed. Each fragment is alone in its cell on a clean face, where a film that grows is crowded and rough. Energies are electronic, with no zero-point energy unless they say so. The slab is Mo30Si24, with its lowest 21 atoms held, in a cell of 1.01 nm² by 25 Å, with a dipole correction. Its k-mesh is 2×2 shifted for structures and 3×3 for energies, which are extrapolated from a Gaussian smearing of 0.2 eV. Each energy had a search for lower electronic states. rev-vdW-DF2's also tested for a magnet, and the other methods have spin only where it found one. Wavenumbers are with the slab held still, so by the reduced mass the stretch of a bond to one of its atoms is too low, by up to about half where that atom is much the lighter. Reactants and products are each at their lowest found, and apart, from runs that aren't among those timed here. Atoms count as bonded within 1.22 times the sum of their covalent radii plus 0.1 Å, and hollows of different stacking aren't told apart.", "search": "The learned potential PET-MAD began 18 scans and 40 guesses with the bonds half made, and refined the lowest, which it also tried at 24 other places. Another learned potential climbed from 32 copies of the lowest tops. DFT tried 2 of the lowest paths, and a lower one may exist. Moves between sites and conformers are taken to be faster than the step. One calculator jumped between all these structures, which is the likely cause of any warning on its trajectory's energy.", "known_errors": ["Against 15 barriers of small molecules on Ru, Rh, Ir and NiAl, derived from measurements (three are those of functionals that match molecular beams, one of them RPBE), the mean absolute error was 0.41 eV (46% of the mean size) in rev-vdW-DF2, 0.50 (55%) in r²SCAN+rVV10, 0.35 (39%) in optB88-vdW and 0.16 (18%) in RPBE. On average rev-vdW-DF2 put the 7 from the gas 0.56 eV (77%) too low, the 5 splittings on the surface 0.29 eV (31%) too low and the 3 recombinations 0.28 eV (22%) too high. In rev-vdW-DF2, 29 differences between them of over 0.2 eV (0.87 on average) were 58% off, and 86% had the right sign. So rev-vdW-DF2 missed our pass mark (0.2 eV and 25%, with differences under 50% off and 85% right in sign). RPBE met it. Trends between faces are barely tested. No measured case had a halogen, a precursor or a large ligand, or was on Mo or a silicide.", "In all 26 whole reactions that were checked against tabulated enthalpies (of metal halides, carbonyls and RuO₄), all four methods put the way from the gaseous precursor to the film too far uphill, by a mean 1.6 to 1.9 eV a molecule (47% to 57% of the mean size). Their spread doesn't show this error, and how it's shared among the steps is unknown.", "A random 162 steps were searched again on PET-MAD alone, about three times as hard and from another seed. In rev-vdW-DF2 its top was over 0.1 eV lower (about 14% of a typical barrier) in 24, and that much higher in 11. Only 10 of the lower ones were converged saddles that lead to the products, and those were at most 0.5 eV lower.", "As a test of the program alone, VASP made r²SCAN+rVV10 single points on the same structures for 1099 steps of smaller fragments without spin. Its barriers differed from our DFT code's by a mean 0.004 eV (0.6% of their mean size), and by at most 0.03."], "outcome": "The top is a saddle that was converged on DFT's forces, with a negative curvature along its mode. DFT relaxations from its two sides gave the structures before and after it. Those could stop at 0.05 eV/Å, so either may be a shelf and no true minimum.", "top_above_the_reactants_eV": {"rev-vdW-DF2": 0.03, "r²SCAN+rVV10": 0.03, "optB88-vdW": 0.04, "RPBE": 0.04, "range": "0.01 eV, of values near zero (0.01 eV without RPBE)"}, "reaction_energy_eV": {"rev-vdW-DF2": -0.32, "r²SCAN+rVV10": -0.36, "optB88-vdW": -0.34, "RPBE": -0.33, "range": "0.04 eV, 12% of their mean size (0.04 eV without RPBE)", "signs": "agree"}, "rates": {"about": "By transition-state theory, at kT/h over the highest in free energy of the top and the two sides, with no tunnelling, diffusion or count of equivalent paths. Where two fragments meet, a constant is per site, and is to be multiplied by both coverages. The adsorbate's atoms vibrate harmonically on a rigid slab, with imaginary modes and those under 50 cm⁻¹ raised to that, which understates the entropy of what is loosely bound.", "°C": [200, 300, 400], "forward": {"rev-vdW-DF2_zero_point_change_to_the_top_eV": -0.05, "rev-vdW-DF2_prefactor_over_the_top_at_300_°C_per_s": "8.5e+12", "log10_rate_constant_per_s": {"rev-vdW-DF2": [13.0, 13.1, 13.1], "r²SCAN+rVV10": [13.0, 13.1, 13.1], "optB88-vdW": [13.0, 13.0, 13.0], "RPBE": [13.0, 13.0, 13.0], "range": [0.0, 0.1, 0.1], "range_without_RPBE": [0.0, 0.1, 0.1]}}, "backward": {"rev-vdW-DF2_zero_point_change_to_the_top_eV": -0.06, "rev-vdW-DF2_prefactor_over_the_top_at_300_°C_per_s": "8.3e+12", "log10_rate_constant_per_s": {"rev-vdW-DF2": [9.7, 10.3, 10.8], "r²SCAN+rVV10": [9.3, 10.0, 10.5], "optB88-vdW": [9.4, 10.1, 10.5], "RPBE": [9.5, 10.2, 10.6], "range": [0.4, 0.3, 0.3], "range_without_RPBE": [0.4, 0.3, 0.3]}}}, "in_rev-vdW-DF2": {"apart": {"MoH2(Cp)*": "Mo to 3 Mo and 3 Si; H to 1 Mo (×2)", "MoH(Cp)*": "Mo to 3 Mo and 3 Si; H to 1 Mo", "H*": "H to 2 Mo"}, "along_the_path": {"before": {"eV_against_the_top_on_the_structures_mesh": -0.02, "parting_Mo1–H12_Å": 1.85, "bonded": "Mo to 3 Mo and 3 Si; H to 1 Mo (×2)"}, "top": {"eV_against_the_top_on_the_structures_mesh": 0.0, "parting_Mo1–H12_Å": 2.08, "bonded": "Mo to 3 Mo and 3 Si; H to 1 Mo (×2)"}, "after": {"eV_against_the_top_on_the_structures_mesh": -0.31, "parting_Mo1–H12_Å": 3.15, "bonded": "Mo to 3 Mo and 3 Si; H to 2 Mo; H to 1 Mo"}}, "at_the_top": {"bonds_to_the_slab_Å": {"Mo1–Si(s)": [2.48, 2.5, 2.52], "Mo1–Mo(s)": [3.03, 3.13, 3.17], "H12–Mo(s)": [1.86], "H13–Mo(s)": [1.91]}, "own_bonds_Å": {"Mo1–C2": 2.34, "Mo1–C4": 2.34, "C2–C4": 1.43, "Mo1–C6": 2.34, "C4–C6": 1.43, "Mo1–C8": 2.33, "C6–C8": 1.43, "Mo1–C10": 2.34, "C2–C10": 1.43, "C8–C10": 1.43, "Mo1–H12": 2.08, "Mo1–H13": 1.84}, "bader_charge_e": -0.12, "bader_charges_e": {"Mo1": 0.78, "C2": -0.12, "C4": -0.11, "C6": -0.13, "C8": -0.12, "C10": -0.12}, "work_function_eV": {"clean": 4.92, "with_it": 4.08}, "d_band_centre_of_the_bonded_atoms_when_clean_eV": -0.35, "largest_move_of_a_slab_atom_Å": 0.16, "wavenumbers_cm-1": "428i 64 70 78 158 171 199 342 352 364 450 521 589 595 799 806 814 818 836 893 898 992 995 1044 1047 1084 1103 1245 1327 1344 1349 1404 1411 1423 3125 3139 3146 3151 3159", "structure_Å": "Mo1 0.00 0.00 0.91; C2 -0.07 0.90 3.07; H3 0.01 1.97 3.27; C4 -1.29 0.19 2.86; H5 -2.29 0.62 2.84; C6 -0.98 -1.19 2.67; H7 -1.69 -1.99 2.48; C8 0.44 -1.33 2.78; H9 1.00 -2.26 2.70; C10 1.00 -0.04 3.02; H11 2.05 0.18 3.19; H12 0.55 -1.95 0.45; H13 -1.67 0.73 0.66; Mo(s) 0.61 0.70 -1.97; Si(s) -1.11 -1.07 -1.03; Mo(s) -1.94 1.62 -1.00; Mo(s) 1.72 -1.80 -0.99; Si(s) 2.25 0.67 0.06; Si(s) 0.48 2.33 0.09"}}, "run_times": ["a search for a fragment's poses with the learned potential PET-MAD (67 atoms): 703 s on 16 vCPUs (Intel Xeon).", "a search for a step's saddles with the learned potential PET-MAD (67 atoms): 825 s on 16 vCPUs (Intel Xeon).", "rev-vdW-DF2 search for a saddle and its ends in our DFT code, with the learned potential PET-MAD choosing the steps, 2 runs (67 atoms): 330 to 405 s each on 16 vCPUs (AMD EPYC, Intel Xeon).", "rev-vdW-DF2 relaxation of a slab in our DFT code (54 atoms): 20 s on 16 vCPUs (AMD EPYC).", "rev-vdW-DF2 single point on a slab in our DFT code, with a search for lower electronic states, 3 runs (54 to 67 atoms): 17 to 158 s each on 16 vCPUs (AMD EPYC, Intel Xeon).", "r²SCAN+rVV10 single point on a slab in our DFT code, with a search for lower electronic states, 2 runs (54 to 67 atoms): 51 to 178 s each on 16 vCPUs (AMD EPYC).", "optB88-vdW single point on a slab in our DFT code, with a search for lower electronic states, 2 runs (54 to 67 atoms): 41 to 49 s each on 16 vCPUs (Intel Xeon).", "RPBE single point on a slab in our DFT code, with a search for lower electronic states, 2 runs (54 to 67 atoms): 20 to 41 s each on 16 vCPUs (AMD EPYC, Intel Xeon).", "searches for saddles and their ends with a learned potential, and not DFT (67 atoms): 28 s on one shared H100.", "rev-vdW-DF2 force constants of an adsorbate by finite differences in our DFT code, 3 runs (67 atoms): 378 to 790 s each on 16 vCPUs (Intel Xeon)."]}